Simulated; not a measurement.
{"formula": "NiPt3Si4", "space_group": "P2_1/m", "property": "surface energy and work function", "of": {"face": "(1 0 0)", "terminations": ["half a plane of Si, with Si at 0.12 Å and Ni2Pt2 at 0.99 Å beneath it as cut", "half a plane of Si, with 2 Si at 0.72 Å beneath it as cut"]}, "method": {"name": "r²SCAN on a slab", "program": "dft", "known_error": "In our r²SCAN tests, work functions were 0.2 eV too low on average and up to 0.7 (37 faces of 16 crystals), and five elements' mean surface energies within 21% of measurement; compounds' are untested."}, "notes": ["The slab has no spin, so any moment that Ni would take up at the face is left out.", "The surface stress is rough: in our test on one face of a metal, it went from 0.8 to 1.9 N/m with the mesh and the thickness.", "The cut leaves half of one plane on each side, and a face that ends in a whole plane can have very different values.", "The cut breaks 21.5 Pt–Si (2.36 to 2.68 Å), 7.2 Ni–Si (2.32 to 2.51 Å), 4.8 Ni–Pt (2.81 to 2.82 Å) and 4.8 Pt–Pt (2.82 to 2.84 Å) bonds per nm², for the two new faces together.", "The slab's two sides differ, so its energy and stress are their means, and any pair of numbers is in the order of the terminations.", "The slab is bare and stoichiometric. A learned potential (PET-OMat) chose its cut and starting positions, from which r²SCAN relaxed it, with its middle held. A reconstruction may have been missed, and no other thickness was tried.", "The values leave out spin–orbit coupling."], "structure": {"cell": {"a": 5.475, "b": 3.542, "c": 11.809, "beta": 90.08}, "sites": [["Ni", "2e", 0.002, 0.25, 0.3491], ["Pt", "2e", 0.5013, 0.25, 0.9006], ["Pt", "2e", 0.503, 0.25, 0.4035], ["Pt", "2e", 0.9995, 0.25, 0.841], ["Si", "2e", 0.306, 0.25, 0.7001], ["Si", "2e", 0.3152, 0.25, 0.217], ["Si", "2e", 0.82, 0.25, 0.0419], ["Si", "2e", 0.8422, 0.25, 0.5395]], "relaxed_in": "r²SCAN", "starting_structure": "an ordered model of a disordered alloy, made by putting other elements into a structure from the Materials Project or the Crystallography Open Database and relaxing it with the learned potential PET-OMat", "slab": {"atoms": 64, "thickness_A": 11.0, "surface_cell": {"a": 7.08, "b": 11.81, "gamma": 90.0}}}, "values": {"mean_surface_energy_J_per_m2": 1.82, "work_function_eV": [4.96, 5.02], "mean_tensile_surface_stress_averaged_over_directions_N_per_m": 2.7, "outer_atoms_move_out_from_slab_middle_A": [{"Si": -0.12}, {"Si": 0.05}]}, "ground_state": {"method": "r²SCAN", "program": "dft", "energy_above_hull_meV_per_atom": 5, "magnetic_order": "none"}, "notes_on_the_results": {"notes": ["Another cut of this face gives 1.78 J/m², as the mean of its two sides."]}, "run_times": {"this_property": ["The learned potential PET-OMat, first guess at the structure, which DFT may not use (16 atoms): 14 s on 4 vCPUs (AMD EPYC).", "The learned potential PET-OMat, screening and relaxations of candidate slabs, 4 runs (at most 112 atoms): from 43 s (1 face) to 3.5 min (15 faces) on 16 vCPUs, summing to 6.2 min.", "r²SCAN relaxation in a fixed cell, 5 runs (cell with vacuum): from 42 s (48 atoms, 33 k-points, 6 steps) to 2.9 min (64 atoms, 24 k-points, 6 steps) on 16 vCPUs (AMD EPYC), summing to 7.9 min.", "r²SCAN single point, 9 runs: from 22 s (16 atoms, 1,120 k-points) to 2.0 min (64 atoms, 40 k-points, cell with vacuum) on 16 vCPUs (AMD EPYC), summing to 9.1 min.", "Together these used 6.2 vCPU-hours.", "These runs were for 5 cuts of its faces together."]}}